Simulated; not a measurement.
{"property": "binding energies and charge levels of a defect pair", "host": "zinc-blende GaAs", "formula": "GaAs", "space_group": "F-43m", "defect": "Se on a site of As next to Zn on a site of Ga", "symbol": "Se_As–Zn_Ga", "method": "The defects' values and the gaps are calculated by DFT, and not measured. The main ones are the hybrid HSE06's, with r²SCAN's beside them where those were obtained. The program is the DFT code, a plane-wave PAW code, at 420 eV, with one mean-value k-point in each supercell. In every functional the cell is held at r²SCAN's lattice, and the host's sites and the distances between them are r²SCAN's. At each charge r²SCAN relaxed many starts in the small cell (sites, bonds made or broken, spins and random moves), and the best of those in the main cell. HSE06 then relaxed the best few at the charges that might be stable, with further starts where a carrier might settle on one atom. In the main cell the lowest states' energies add r²SCAN's change from that k-point to a 2×2×2 mesh. Charged cells have Kumagai and Oba's correction (Phys. Rev. B 89, 195205), by our own code, with the static permittivity. Band edges are the perfect crystal's in the same functional, a hybrid's from a coarse mesh plus r²SCAN's change to a fine one, and they aren't shifted to the measured gap. As a check of the size, r²SCAN's lowest structures were relaxed again in the large cell. There is no spin–orbit coupling, dispersion term or vibrational energy. Each run's spin is collinear and fixed. Open shells with no net spin were tried only on dangling bonds in a covalent crystal, or where some moments had turned over by themselves. Holes on separate anions were mostly tried only with parallel spins, so their net spin is undecided.", "known_error": "Against 60 measured levels of pairs, most of them in Si and none a deep one in an oxide, this method's HSE06 missed by 0.09 eV on average and by at most 0.42, so close levels or spins may be in the wrong order, and 14 of the 60 came out metastable or at or beyond a band's edge. Against 18 measured binding energies HSE06 missed by 0.21 eV on average and by at most 0.74, nearly always binding too strongly. Other functionals' values weren't checked against measurements. Levels in wide-gap oxides and nitrides are probably less sure, since they move with the share of exact exchange. The large cell moved about 95% of r²SCAN's levels and bindings by 0.09 eV or less, though it tends to move a layered host's further. Searching 61 defects again, with three times the random moves, found a lower state in HSE06 for 5 of them, by 0.2 to 0.5 eV, and at 7 of 183 stable charges.", "definitions": "The two parts are nearest neighbours of their kinds of site, and an interstitial lies beside its partner or on an atom beside it. A binding energy is the separate parts' energy less the pair's, so it's positive where they attract. At a fixed charge the parts share it in the cheapest way that their counted states allow, which may leave a hole (h⁺) or an electron (e⁻) to the crystal. At a given Fermi level each has its own stable charge, and electrons come and go at that level. A neutral defect is the lowest of its neutral state and its charged ones with their carriers given to the crystal, at the band's edge or self-trapped. Each charge has the lowest sites, shape and spin that were found for it, so a level may join states on unlike sites. Levels are thermodynamic. Stable charges, structures and unlabelled values are HSE06's. A level at or just beyond an edge is of a localised state, and may lie inside the real gap, above all where HSE06's is too narrow. Another functional's values are for the same charges, from its own valence band, and may lie outside its own gap. They're left out where no such state was obtained in it, or its lowest isn't counted. A state isn't counted if a carrier has over 30% of its weight spread on the far half of the atoms, so shallow, hydrogen-like levels are missing, and such a donor or acceptor shows as charged across the gap. Nor is one in which the host breaks down at an extreme charge, by joining its anions with more holes than the parts bring or by further atoms leaving their sites, though most that have a milder charge's shape do count, as do most pairs with v_O at +2. Such states weren't searched in full. A state's energy is its cell's less the perfect cell's, with its electrons exchanged at the valence band's top and no reservoir for its atoms. Its nearest atoms are in Å from its middle. An atom's moment is the spin in its share of the cell, which can be a neighbour's dangling bond's. A small v is a vacancy.", "notes_with_values_in_HSE06_unless_they_name_another_method": [], "band_gap_eV": {"HSE06": 1.35, "r2SCAN": 0.96}, "binding_energies": {"at_fixed_charge": [{"reaction": "Se_As(+1) + Zn_Ga(-1) → Se_As–Zn_Ga(0)", "binding_eV": {"HSE06": 0.53, "r2SCAN": 0.51, "r2SCAN_in_the_large_cell": 0.5}}], "by_fermi_level_in_HSE06": [{"fermi_level": "the valence band's top", "reaction": "Se_As(+1) + Zn_Ga(-1) → Se_As–Zn_Ga(0)", "binding_eV": {"HSE06": 0.53}}, {"fermi_level": "mid-gap", "reaction": "Se_As(+1) + Zn_Ga(-1) → Se_As–Zn_Ga(0)", "binding_eV": {"HSE06": 0.53}}, {"fermi_level": "the conduction band's bottom", "reaction": "Se_As(+1) + Zn_Ga(-1) → Se_As–Zn_Ga(0)", "binding_eV": {"HSE06": 0.53}}], "between_neutral_defects_in_HSE06": {"binding_eV": {"HSE06": 1.88}, "with_their_carriers_in_the_crystal": ["Se_As(+1)", "Zn_Ga(-1)"]}, "further_apart_in_r2SCAN": {"charge": 0, "about": "Some pairings beyond nearest neighbours, on the nearest pair's kinds of site, each relaxed once at its spin, with no search. A negative energy means that it's bound more strongly.", "pairings": [{"sites_apart_Å": 4.7, "energy_above_the_nearest_pair_eV": {"r2SCAN": 0.27}}]}}, "stable_charges_in_HSE06": [0], "charge_transition_levels": [], "parts_alone": {"Se_As": {"stable_charges_in_HSE06": [1], "charge_transition_levels": []}, "Zn_Ga": {"stable_charges_in_HSE06": [-1], "charge_transition_levels": []}}, "states": [{"method": "HSE06, with r²SCAN's change to the finer mesh in its energy", "charge": 0, "stable_for_fermi_levels_eV": [0.0, 1.35], "net_spin_μB": 0, "structure": "One Se lies on a 4-fold site of As, with 3 Ga at 2.52 Å and 1 Zn at 2.58 Å. One Zn lies on a 4-fold site of Ga, with 3 As at 2.43 Å and 1 Se at 2.58 Å. Those two atoms are 2.58 Å apart.", "energy_eV": {"HSE06": -149.042}, "of_which_Kumagai_Oba_correction_eV": 0, "nearest_atoms": ["Se 0.74 -0.74 -0.74", "Zn -0.74 0.74 0.74", "As -2.11 -0.73 2.11", "As 0.73 2.11 2.11", "As -2.11 2.11 -0.73", "Ga 2.19 -2.19 0.73", "Ga 2.19 0.73 -2.19", "Ga -0.73 -2.19 -2.19"]}], "search": {"charges_tried": [-2, -1, 0, 1, 2], "r2SCAN_relaxations_in_the_small_cell": 188, "r2SCAN_relaxations_in_the_main_cell": 11, "HSE06_relaxations": 1}, "host_crystal": {"lattice": "relaxed in r²SCAN", "primitive_cell_Å": ["2.8335 -2.8335 0.0000", "-2.8335 0.0000 -2.8333", "2.8335 2.8335 0.0000"], "atoms_Å": ["Ga 0.0000 0.0000 0.0000", "As 1.4167 -1.4167 -1.4167"], "static_permittivity_in_r2SCAN_xx_yy_zz": [13.6, 13.6, 13.6], "supercells": {"small": {"atoms": 64, "nearest_image_Å": 11.3}, "main": {"atoms": 216, "nearest_image_Å": 17.0, "matrix": [[3, 6, 3], [3, 0, 3], [3, 0, -3]], "k_point": [0.23, -0.23, -0.25]}, "large": {"atoms": 440, "nearest_image_Å": 23.7}}}, "run_times": ["search of many r²SCAN relaxations, four at a time, in the small cell, 9 runs (64 atoms): 637 to 1,740 s each on 16 vCPUs (AMD EPYC).", "r²SCAN relaxation, in the main cell: 72 s on 32 vCPUs (AMD EPYC).", "r²SCAN relaxation, in the main cell, 12 runs: 7 to 18 s each on one H100.", "HSE06 band edges, in the primitive cell (2 atoms): 15 s on 32 vCPUs (AMD EPYC).", "r²SCAN band edges, in the primitive cell, 2 runs (2 atoms): 6 to 25 s each on 32 vCPUs (AMD EPYC).", "HSE06 relaxation, in the main cell, 2 runs: 16 to 19 s each on one H100.", "r²SCAN single point, in the main cell on 2×2×2 k-points: 273 s on 32 vCPUs (AMD EPYC).", "r²SCAN single point, in the main cell on 2×2×2 k-points, 5 runs: 11 s each on one H100.", "r²SCAN single point, in the main cell: 5 s on one H100.", "r²SCAN relaxation, in the large cell, 2 runs: 14 to 18 s each on one H100."]}